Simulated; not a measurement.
{"series": "Guests put into the same voids of amorphous TiB₂, in which only the guest changes", "guest": "Mg", "host": "amorphous TiB₂", "what": "One extra Mg atom, put in turn into each cell's roomiest void and the roomiest that lies 4.5 Å or more from that, and the lowest way that was found out of the place in which it comes to rest. That can be the site of a host atom, which it has pushed away. These are single hops, often uphill or with neighbours moving too, and not a path across the film.", "method": "Plane-wave PAW DFT in our DFT code, in neutral cells at the host's own lattice, with a Gaussian smearing of 0.1 eV and no vibrational terms. r²SCAN relaxed the atoms to about 0.025 eV/Å, and ran climbing-image elastic bands to 0.06, at the one k-point (¼, ¼, ¼) and without the program's default test that a top has only one unstable direction. Its energies are single points with a search for lower electronic states, on a shifted 2×2×2 mesh, with a smooth cutoff centred on 510 eV, and are extrapolated to no smearing. PBEsol and RPBE have the same structures, scaled to the host's volume in that functional, with no relaxation or search of their own, so a very low barrier can come out negative. They start from r²SCAN's state, or for a foreign guest from V to Ni afresh, with a moment on it.", "search": "The learned potential PET-MAD-S 1.6 let the guest fall, up to six times, to any lower state that it found within 2 Å or behind a barrier under 0.3 eV. It then pulled it in up to 16 directions until it rested in a well 2 Å or more away, and relaxed up to six of those paths. r²SCAN ran up to four of the lowest. From r²SCAN's start, another learned potential then made bands to up to 32 points around the guest, and r²SCAN ran up to three of the lowest. Where r²SCAN met a lower start, both searches proposed again from there, for up to six rounds in all. r²SCAN's lowest band from the last start that moves the guest 1.8 Å or more is given, with any that ends in a well preferred.", "definitions": "The solution energy is the cell's with the guest, less the host's and that of an atom of the guest's element. Where the host relaxed to a lower state once the guest was taken out, that state is the reference (host_settled_by_eV). The barrier is the path's top over its start, and the top over the element is the sum of those two. Any settling of the glass along the path counts in its top and end. Where the guest's resting place includes the chief moves of a still lower state, which the same cell reached once a guest was taken out in another run, that one is the reference (host_settled_in_another_run_by_eV). An element's reference is its crystal, relaxed in each functional: hexagonal close-packed Mg. A rate is (kT/h) exp(−barrier/kT), with that prefactor assumed, for a guest that is already at the start. It ignores the hop back, and so is no rate of diffusion. Neighbours lie within 0.45 Å of the sum of the two covalent radii. Charges and volumes are Bader's, and are null where the program warned of unstable basins at or beside the guest, and for Be, whose charges proved erratic. Moments are Hirshfeld's, and in a host that is otherwise no magnet a small one on the cell alone may be an artefact. atoms_near lists those within 3.6 Å of the guest, by their x, y and z from it in Å. band is at the one k-point, and gives each image's distance of the guest from its start in Å, and its energy in eV. Of the other bands, an unfinished one was usually stopped as too high, so its top is no saddle, and one to no well ends under 0.05 eV below its top. band's_warnings are the program's own codes. estimated_change_at_a_relaxed_volume_eV comes from the pressures and the bulk modulus, and isn't included in any value.", "lab_check": "This missed its check. It rests on three loose measurements of Cu's activation energy, with a mark of 25% on average. The last probably includes the energy of solution, and our mean top over the element is 58% under it. We found no value that we could use for amorphous Ta–N, Ta–Si–N, Ti–Si–N, W–N or a carbide. In 32 scored cases in metallic glasses the same barrier was on average 53% off, and too low in all. So these single hops' barriers and rates shouldn't be taken for those of long-range diffusion. No solution energy was checked.", "known_errors": "Sites differ, so in nitrides and carbides a case's mean solution energy has a standard error of about 0.24 eV (34% of its typical size), and its mean barrier one of 0.23 eV (18%). In other hosts those are 0.16 eV (26%) and 0.18 eV (16%). A missed path leaves a barrier too high, and a missed site leaves a solution energy too high and usually its barrier too low. A settling of the glass that no run exposed counts as binding, and leaves a solution energy too low. The later rounds of the search lowered the first round's top by over 0.1 eV in 161 of 791 voids. In 5% of hops the motion across the top is chiefly the host's, so the barrier of the guest's own step may differ. In 15 cases, a search twice as hard from another seed moved 90 solution energies by a mean of 0.24 eV (31% of their mean size): 22 down and 14 up by over 0.1 eV, and at worst by 2.0. It moved 88 barriers by a mean of 0.29 eV (22% of their mean size): 22 down and 24 up by over 0.1 eV, and at worst by 2.5. It moved those 15 cases' mean barriers by a mean of 0.16 eV (12% of their mean size). Going from the one k-point to the mesh moved 1309 barriers of voids and vacancies by a mean of 0.05 eV (5% of their mean size), and a 3×3×3 mesh then moved 16 voids' barriers by a mean of 0.02 eV (1% of their mean size). VASP's r²SCAN, on the same structures, differed from 23 barriers by a mean of 0.005 eV (0.5% of their mean size). The test of a top's order left 13 voids' barriers unchanged, 12 of them in metallic glasses. Three more, in trial cells of nitrides, gave no comparison, as the repeat found a lower start. No larger cell was tried.", "the_host": {"cells": "3 periodic cells with no surface, chosen from four or five for a low energy and no strong Bragg peak, though so small a cell can be partly ordered or demixed. Learned potentials quenched them from the melt (NEP89, under 1 GPa, at about 100 and 500 K/ps). The learned PET-MAD-S 1.6 annealed each briefly and kept whichever of 450 or more local disturbances, swaps of unlike atoms among them, lowered it, and r²SCAN relaxed it to about zero stress. Such a glass can still settle further, and a deposited film can be more porous, less pure or crystalline.", "atoms_in_a_cell": {"B": 80, "Ti": 40}, "in_r²SCAN_without_spin": {"density_g_cm3": 4.17, "one_cell's_rough_bulk_modulus_GPa": 210, "states_at_the_Fermi_level_per_eV_and_atom": 0.28, "mean_Bader_charges_e": {"B": -0.72, "Ti": 1.43}}}, "over_the_voids": {"solution_energy_eV": {"count": 6, "mean": {"r²SCAN": 0.3, "PBEsol": 0.12, "RPBE": 0.36}, "r²SCAN's_range": [-2.11, 2.36], "r²SCAN's_standard_error": 0.65, "methods'_agreement_beyond_0.05_eV": {"on_each_member's_sign": {"agree": 6, "disagree": 0}, "on_each_pair's_order": {"agree": 15, "disagree": 0}}}, "barrier_eV": {"count": 6, "mean": {"r²SCAN": 4.02, "PBEsol": 4.21, "RPBE": 3.86}, "r²SCAN's_range": [1.85, 9.04], "r²SCAN's_standard_error": 1.05, "methods'_agreement_beyond_0.05_eV": {"on_each_member's_sign": {"agree": 6, "disagree": 0}, "on_each_pair's_order": {"agree": 14, "disagree": 0, "too_close_to_tell": 1}}}, "top_over_the_element_eV": {"count": 6, "mean": {"r²SCAN": 4.32, "PBEsol": 4.34, "RPBE": 4.22}, "r²SCAN's_range": [6.93], "r²SCAN's_standard_error": 0.72, "methods'_agreement_beyond_0.05_eV": {"on_each_member's_sign": {"agree": 6, "disagree": 0}, "on_each_pair's_order": {"agree": 14, "disagree": 0, "too_close_to_tell": 1}}}}, "voids": [{"cell": 1, "doubts": ["Some of these results are doubtful; see the notes after them."], "solution_energy_eV": {"r²SCAN": -2.11, "PBEsol": -2.26, "RPBE": -1.88}, "barrier_eV": {"r²SCAN": 9.04, "PBEsol": 9.26, "RPBE": 8.58}, "top_over_the_element_eV": {"r²SCAN": 6.93, "PBEsol": 7.0, "RPBE": 6.7}, "end_over_start_eV": {"r²SCAN": -0.53, "PBEsol": -0.58, "RPBE": -0.51}, "log10_of_the_hop's_rate_per_s": {"100 °C": {"r²SCAN": -109.2, "PBEsol": -112.2, "RPBE": -102.9, "spread": 9.3}, "400 °C": {"r²SCAN": -54.5, "PBEsol": -56.2, "RPBE": -51.1, "spread": 5.1}}, "host_settled_by_eV": {"r²SCAN": 1.8}, "in_r²SCAN": {"start's_distance_from_the_void_Å": 0.9, "at_the_start": {"neighbours": {"B": {"count": 11, "shortest_Å": 2.31, "mean_Å": 2.45}, "Ti": {"count": 8, "shortest_Å": 2.88, "mean_Å": 3.11}}, "charge_e": 1.68, "volume_Å³": 4.7, "moment_μB": 0.0}, "host_atoms_displaced_over_1_Å_at_the_start": {"B": 8}, "rise_in_the_cell's_pressure_on_insertion_GPa": 0.77, "estimated_change_at_a_relaxed_volume_eV": {"solution_energy": 0.0, "barrier": -0.33}, "at_the_top": {"neighbours": {"B": {"count": 4, "shortest_Å": 2.17, "mean_Å": 2.23}, "Ti": {"count": 5, "shortest_Å": 2.3, "mean_Å": 2.54}}, "charge_e": 1.41, "volume_Å³": 5.5, "moment_μB": 0.0, "atoms_near": "B -1.30 -0.27 1.71; B -0.49 -1.25 -1.72; B -0.21 -1.48 1.69; B -1.96 0.98 0.71; Ti 1.71 -1.25 -0.91; Ti 0.00 2.29 0.62; Ti -1.64 0.94 -1.65; Ti 1.50 0.57 2.19; Ti -2.11 -1.86 0.09; B 0.10 2.58 -1.60; B 3.02 -0.51 0.66; B -0.26 -0.55 3.14; B -2.09 -1.25 -2.23; B -3.30 0.27 -0.05; B -3.04 -0.13 1.61; B 0.80 -2.03 -2.68; B 1.80 2.63 -1.34; B -0.61 -3.09 1.57"}, "moving_most_across_the_top": "Ti, 2.3 Å from the guest", "at_the_end": {"neighbours": {"B": {"count": 8, "shortest_Å": 2.31, "mean_Å": 2.39}, "Ti": {"count": 8, "shortest_Å": 2.7, "mean_Å": 3.04}}, "charge_e": 1.64, "volume_Å³": 4.8, "moment_μB": 0.0}, "jump_Å": 2.93, "neighbours_left_behind": 12, "other_atoms_that_moved_over_1_Å": ["Ti 2.9"], "band": [[0.0, 0.0], [0.1, 1.19], [0.5, 2.72], [1.6, 5.21], [2.3, 7.87], [2.6, 9.32], [2.6, 5.95], [2.5, 2.71], [2.8, 1.57], [2.9, 0.1], [2.9, -0.54]], "other_bands'_tops_eV": ["9.59", "9.55 (unfinished)"], "moved_with_spin": false, "rise_in_the_cell's_pressure_from_start_to_top_GPa": 4.05}, "notes_on_the_results": {"doubts": ["The host settled by 1.8 eV around this guest, so its cell is no longer quite the one that other guests met."]}}, {"cell": 1, "took_the_site_of_a_host_atom": "B", "doubts": ["Some of these results are doubtful; see the notes after them."], "solution_energy_eV": {"PBEsol": -1.07, "RPBE": -0.7}, "barrier_eV": {"r²SCAN": 2.52, "PBEsol": 3.04, "RPBE": 2.44}, "top_over_the_element_eV": {"PBEsol": 1.98, "RPBE": 1.75}, "end_over_start_eV": {"r²SCAN": 0.99, "PBEsol": 1.29, "RPBE": 0.96}, "log10_of_the_hop's_rate_per_s": {"100 °C": {"r²SCAN": -21.1, "PBEsol": -28.2, "RPBE": -20.1, "spread": 8.1}, "400 °C": {"r²SCAN": -5.7, "PBEsol": -9.6, "RPBE": -5.1, "spread": 4.5}}, "host_settled_by_eV": {"r²SCAN": 2.81}, "in_r²SCAN": {"start's_distance_from_the_void_Å": 1.3, "at_the_start": {"neighbours": {"B": {"count": 7, "shortest_Å": 2.31, "mean_Å": 2.49}, "Ti": {"count": 7, "shortest_Å": 2.79, "mean_Å": 3.1}}, "charge_e": 1.63, "volume_Å³": 5.5, "moment_μB": 0.0, "atoms_near": "B 1.88 0.65 -1.19; B -1.88 -1.28 0.48; B -2.34 0.48 0.66; B -0.33 -2.46 0.14; B 1.94 -1.09 -1.31; B 1.31 -2.22 -0.28; B -1.39 1.66 1.48; Ti -1.17 -0.47 2.49; B 0.40 1.06 2.56; Ti 0.66 2.60 -1.08; Ti 0.29 0.22 -2.88; B -1.59 -2.21 -1.06; Ti 2.44 1.27 1.33; B -0.60 3.12 0.67; Ti -3.02 -0.41 -1.22; B 1.35 -0.35 2.98; Ti 2.07 -1.97 1.70; B -0.92 1.94 -2.57; B -1.60 -1.38 -2.74; Ti -2.38 2.40 -0.71; Ti 0.48 -2.81 -2.11; B 1.05 3.25 1.09"}, "host_atoms_displaced_over_1_Å_at_the_start": {"B": 11, "Ti": 2}, "rise_in_the_cell's_pressure_on_insertion_GPa": 1.07, "estimated_change_at_a_relaxed_volume_eV": {"solution_energy": -0.07, "barrier": -0.45}, "at_the_top": {"neighbours": {"B": {"count": 6, "shortest_Å": 2.1, "mean_Å": 2.28}, "Ti": {"count": 6, "shortest_Å": 2.55, "mean_Å": 2.81}}, "charge_e": 1.54, "volume_Å³": 4.9, "moment_μB": 0.0}, "moving_most_across_the_top": "B, 2.1 Å from the guest", "at_the_end": {"neighbours": {"B": {"count": 6, "shortest_Å": 2.23, "mean_Å": 2.34}, "Ti": {"count": 6, "shortest_Å": 2.57, "mean_Å": 2.93}}, "charge_e": 1.56, "volume_Å³": 5.3, "moment_μB": 0.0}, "jump_Å": 2.91, "neighbours_left_behind": 9, "other_atoms_that_moved_over_1_Å": ["B 1.8", "B 1.7", "B 1.3", "B 1.1"], "band": [[0.0, 0.0], [0.1, 0.05], [0.3, 0.67], [0.3, 1.46], [0.1, 0.31], [0.3, 0.55], [1.4, 1.54], [2.6, 2.28], [3.3, 2.56], [3.2, 1.7], [2.9, 0.92]], "other_bands'_tops_eV": ["5.44", "5.50", "5.44 (unfinished)"], "moved_with_spin": false, "rise_in_the_cell's_pressure_from_start_to_top_GPa": 3.34}, "notes_on_the_results": {"doubts": ["The host settled by 2.8 eV around this guest, so its cell is no longer quite the one that other guests met."]}}, {"cell": 2, "solution_energy_eV": {"r²SCAN": 0.56, "PBEsol": 0.35, "RPBE": 0.56}, "end_over_start_eV": {"RPBE": 2.98}, "log10_of_the_hop's_rate_per_s": {"100 °C": {"r²SCAN": -31.4, "PBEsol": -31.4, "RPBE": -30.1, "spread": 1.3}, "400 °C": {"r²SCAN": -11.4, "PBEsol": -11.4, "RPBE": -10.7, "spread": 0.7}}, "in_r²SCAN": {"start's_distance_from_the_void_Å": 0.4, "at_the_start": {"neighbours": {"B": {"count": 7, "shortest_Å": 2.32, "mean_Å": 2.48}, "Ti": {"count": 5, "shortest_Å": 2.6, "mean_Å": 2.87}}, "charge_e": 1.55, "volume_Å³": 5.8, "moment_μB": 0.0, "cell's_moment_μB": 0.4, "atoms_near": "B 2.22 0.07 0.65; B 1.35 1.28 1.41; B 0.82 -1.76 -1.43; B 0.09 2.38 0.80; B -0.38 -0.79 2.38; B 2.24 -1.05 -0.56; Ti -2.43 0.91 -0.11; Ti 0.50 -2.42 1.00; B 0.39 -0.71 -2.57; Ti 1.86 1.96 -0.78; B -1.93 -0.25 2.14; Ti -1.55 -1.69 -1.90; B -0.23 2.95 -0.78; B -1.81 0.62 -2.41; B -1.22 2.13 -1.91; Ti -0.38 1.55 2.89; B 0.37 2.58 -2.36"}, "host_atoms_displaced_over_1_Å_at_the_start": {}, "rise_in_the_cell's_pressure_on_insertion_GPa": 1.86, "estimated_change_at_a_relaxed_volume_eV": {"solution_energy": -0.05, "barrier": -0.04}, "at_the_top": {"neighbours": {"B": {"count": 4, "shortest_Å": 2.12, "mean_Å": 2.23}, "Ti": {"count": 6, "shortest_Å": 2.35, "mean_Å": 2.77}}, "charge_e": 1.49, "volume_Å³": 5.3, "moment_μB": 0.0, "atoms_near": "B 1.52 1.27 0.74; B -0.10 1.90 1.09; B 0.65 -2.10 -0.22; Ti -1.30 -1.25 -1.50; B 1.89 -0.30 1.48; Ti 2.43 -0.41 -0.80; Ti -2.36 1.19 0.23; Ti -0.96 -0.58 2.55; B 0.74 -1.82 -1.98; B -1.68 0.79 -2.09; Ti -0.26 2.46 -1.53; B -1.19 1.53 2.30; B -3.06 -1.07 -0.15; B 2.34 2.22 -0.46; Ti -1.55 -2.90 0.64; B -0.13 -3.15 -1.33; Ti 1.21 1.22 3.05; Ti 0.27 -0.07 -3.52; B -3.15 0.00 -1.61"}, "moving_most_across_the_top": "the guest", "at_the_end": {"neighbours": {"B": {"count": 5, "shortest_Å": 2.19, "mean_Å": 2.28}, "Ti": {"count": 8, "shortest_Å": 2.53, "mean_Å": 2.86}}, "charge_e": 1.51, "volume_Å³": 5.2, "moment_μB": 0.0, "cell's_moment_μB": 0.4}, "jump_Å": 3.44, "neighbours_left_behind": 9, "other_atoms_that_moved_over_1_Å": ["Ti 1.3", "B 1.1"], "band": [[0.0, 0.0], [0.5, 0.51], [1.3, 1.67], [1.8, 2.03], [1.9, 2.11], [2.0, 1.97], [2.1, 2.06], [2.6, 2.88], [2.9, 3.26], [3.3, 3.14], [3.4, 3.05]], "other_bands'_tops_eV": ["3.82 (unfinished)"], "proposed_paths_that_gave_no_band": 1, "moved_with_spin": false, "rise_in_the_cell's_pressure_from_start_to_top_GPa": 0.63}}, {"cell": 2, "doubts": ["Some of these results are doubtful; see the notes after them."], "solution_energy_eV": {"r²SCAN": 0.45, "PBEsol": 0.1, "RPBE": 0.5}, "barrier_eV": {"r²SCAN": 3.35, "PBEsol": 3.66, "RPBE": 3.23}, "top_over_the_element_eV": {"r²SCAN": 3.79, "PBEsol": 3.76, "RPBE": 3.73}, "end_over_start_eV": {"r²SCAN": 0.91, "PBEsol": 1.13, "RPBE": 0.87}, "log10_of_the_hop's_rate_per_s": {"100 °C": {"r²SCAN": -32.3, "PBEsol": -36.5, "RPBE": -30.7, "spread": 5.8}, "400 °C": {"r²SCAN": -11.9, "PBEsol": -14.2, "RPBE": -11.0, "spread": 3.2}}, "host_settled_in_another_run_by_eV": {"r²SCAN": 0.52}, "in_r²SCAN": {"start's_distance_from_the_void_Å": 1.7, "at_the_start": {"neighbours": {"B": {"count": 8, "shortest_Å": 2.34, "mean_Å": 2.53}, "Ti": {"count": 5, "shortest_Å": 2.66, "mean_Å": 3.02}}, "charge_e": 1.59, "volume_Å³": 5.9, "moment_μB": 0.0, "atoms_near": "B 1.83 0.18 -1.45; B -1.89 1.33 -0.72; B 1.66 -0.97 1.57; B 2.30 -0.93 -0.18; B 0.32 0.15 -2.46; Ti 2.19 1.37 0.64; B -1.26 0.81 -2.21; B -1.91 1.66 0.90; Ti -2.52 -0.67 0.67; B 0.87 0.43 2.52; B 1.17 -1.24 -2.32; B 0.58 2.09 2.11; Ti 1.20 -2.87 0.08; B -1.05 -3.04 0.25; Ti 1.14 2.28 -2.01; Ti -0.13 3.39 0.19; B -3.25 0.29 -1.39"}, "host_atoms_displaced_over_1_Å_at_the_start": {"B": 4, "Ti": 1}, "rise_in_the_cell's_pressure_on_insertion_GPa": 1.57, "estimated_change_at_a_relaxed_volume_eV": {"solution_energy": 0.01, "barrier": -0.09}, "at_the_top": {"neighbours": {"B": {"count": 9, "shortest_Å": 2.19, "mean_Å": 2.35}, "Ti": {"count": 3, "shortest_Å": 2.64, "mean_Å": 2.67}}, "charge_e": 1.59, "volume_Å³": 4.8, "moment_μB": 0.0, "atoms_near": "B 0.88 1.49 -1.34; B 1.02 1.97 0.38; B 1.39 0.85 1.61; B 1.68 0.01 -1.56; B -0.53 -1.97 1.17; B -0.05 -2.29 -0.57; B -1.78 -1.55 -0.11; B 1.28 -1.64 -1.46; B -0.84 2.00 -1.34; Ti -1.95 0.59 1.68; Ti 1.84 -1.59 1.12; Ti -1.35 -0.12 -2.32; B -2.82 -0.25 -0.20; B -1.63 2.43 0.15; B -3.07 1.40 -0.07; B -1.57 -1.91 2.47; B -1.60 -2.80 -1.44; B 2.03 0.01 2.91; B 0.30 -3.47 0.71"}, "moving_most_across_the_top": "B, 2.2 Å from the guest", "at_the_end": {"neighbours": {"B": {"count": 7, "shortest_Å": 2.2, "mean_Å": 2.44}, "Ti": {"count": 6, "shortest_Å": 2.62, "mean_Å": 2.79}}, "charge_e": 1.58, "volume_Å³": 5.0, "moment_μB": 0.0}, "jump_Å": 2.09, "neighbours_left_behind": 7, "other_atoms_that_moved_over_1_Å": ["B 2.5", "B 2.4"], "band": [[0.0, 0.0], [0.9, 0.75], [1.4, 2.29], [1.6, 3.25], [1.6, 2.77], [1.5, 1.49], [1.1, 1.72], [1.4, 1.55], [2.2, 0.83], [2.2, 1.16], [2.1, 0.82]], "other_bands'_tops_eV": ["4.10"], "moved_with_spin": false, "rise_in_the_cell's_pressure_from_start_to_top_GPa": 1.85}, "notes_on_the_results": {"doubts": ["The motion across the top is chiefly that of other atoms, so the barrier of the hopping atom's own step may differ."]}}, {"cell": 3, "solution_energy_eV": {"r²SCAN": 2.36, "PBEsol": 2.51, "RPBE": 2.34}, "barrier_eV": {"r²SCAN": 1.85, "PBEsol": 1.49, "RPBE": 1.77}, "top_over_the_element_eV": {"r²SCAN": 4.21, "PBEsol": 4.0, "RPBE": 4.11}, "end_over_start_eV": {"r²SCAN": 1.4, "PBEsol": 1.24, "RPBE": 1.33}, "log10_of_the_hop's_rate_per_s": {"100 °C": {"r²SCAN": -12.1, "PBEsol": -7.2, "RPBE": -11.1, "spread": 4.9}, "400 °C": {"r²SCAN": -0.7, "PBEsol": 2.0, "RPBE": -0.1, "spread": 2.7}}, "in_r²SCAN": {"start's_distance_from_the_void_Å": 1.2, "at_the_start": {"neighbours": {"B": {"count": 6, "shortest_Å": 2.11, "mean_Å": 2.36}, "Ti": {"count": 6, "shortest_Å": 2.51, "mean_Å": 2.89}}, "charge_e": 1.56, "volume_Å³": 5.2, "moment_μB": 0.0, "atoms_near": "B -1.45 1.32 -0.78; B 1.76 -0.94 -0.89; B -0.97 -1.32 1.61; B -0.05 1.71 -1.66; B 1.90 -1.50 0.68; Ti 1.84 0.71 1.55; Ti -2.45 0.22 0.97; B 0.76 -1.69 1.91; Ti 0.18 -2.71 -0.24; B -1.95 -1.94 0.32; Ti -1.10 -0.43 -2.52; B 0.99 -1.82 -2.24; B -2.76 0.58 -1.41; Ti -0.77 3.10 0.49; B -0.23 2.24 2.52; Ti -0.03 -0.16 3.42; Ti 2.18 2.47 -1.23; B -1.90 -2.72 -1.26; B 1.12 2.86 1.77; Ti 1.97 0.08 -2.96"}, "host_atoms_displaced_over_1_Å_at_the_start": {"Ti": 1}, "rise_in_the_cell's_pressure_on_insertion_GPa": 3.86, "estimated_change_at_a_relaxed_volume_eV": {"solution_energy": -0.25, "barrier": 0.11}, "at_the_top": {"neighbours": {"B": {"count": 5, "shortest_Å": 2.19, "mean_Å": 2.23}, "Ti": {"count": 5, "shortest_Å": 2.41, "mean_Å": 2.58}}, "charge_e": 1.52, "volume_Å³": 4.7, "moment_μB": 0.0, "atoms_near": "B -0.59 -1.90 -0.92; B -0.79 -0.99 1.80; B -0.02 2.21 -0.10; B 0.64 -0.20 2.13; B -1.43 1.62 -0.80; Ti 0.33 0.75 -2.26; Ti 1.66 -1.77 0.28; Ti -1.23 1.34 1.64; B -0.65 -2.55 0.74; Ti 2.10 1.50 1.08; Ti -2.70 -0.53 -0.65; B 0.70 -1.81 -2.13; B 2.93 0.01 -0.47; B 1.35 2.62 -0.94; B 2.38 -0.90 -1.82; B 2.28 -0.73 2.34; B -1.96 -2.73 -0.32; B -2.94 1.74 -0.08; B -0.59 -0.31 3.50; B -1.56 3.21 0.29"}, "moving_most_across_the_top": "the guest", "at_the_end": {"neighbours": {"B": {"count": 6, "shortest_Å": 2.1, "mean_Å": 2.33}, "Ti": {"count": 7, "shortest_Å": 2.4, "mean_Å": 2.82}}, "charge_e": 1.55, "volume_Å³": 4.7, "moment_μB": 0.0}, "jump_Å": 2.39, "neighbours_left_behind": 6, "other_atoms_that_moved_over_1_Å": ["B 2.0", "Ti 1.6"], "band": [[0.0, 0.0], [0.3, 0.16], [0.7, 0.76], [1.0, 1.0], [1.3, 1.08], [1.4, 1.18], [1.5, 1.64], [1.7, 1.72], [2.0, 1.68], [2.2, 1.39], [2.4, 1.23]], "other_bands'_tops_eV": ["2.29", "2.06 (unfinished)", "2.09 (unfinished)", "2.10 (unfinished)", "2.15 (unfinished)"], "moved_with_spin": false, "rise_in_the_cell's_pressure_from_start_to_top_GPa": -1.02}}, {"cell": 3, "took_the_site_of_a_host_atom": "B", "solution_energy_eV": {"r²SCAN": 1.39, "PBEsol": 1.09, "RPBE": 1.33}, "barrier_eV": {"r²SCAN": 4.08, "PBEsol": 4.55, "RPBE": 3.98}, "top_over_the_element_eV": {"r²SCAN": 5.47, "PBEsol": 5.64, "RPBE": 5.31}, "end_over_start_eV": {"r²SCAN": 3.94, "PBEsol": 4.37, "RPBE": 3.84}, "log10_of_the_hop's_rate_per_s": {"100 °C": {"r²SCAN": -42.3, "PBEsol": -48.6, "RPBE": -40.9, "spread": 7.7}, "400 °C": {"r²SCAN": -17.4, "PBEsol": -20.9, "RPBE": -16.6, "spread": 4.3}}, "in_r²SCAN": {"start's_distance_from_the_void_Å": 0.9, "at_the_start": {"neighbours": {"B": {"count": 9, "shortest_Å": 2.23, "mean_Å": 2.5}, "Ti": {"count": 6, "shortest_Å": 2.6, "mean_Å": 2.9}}, "charge_e": 1.63, "volume_Å³": 5.0, "moment_μB": 0.0, "atoms_near": "B 1.98 0.89 0.52; B 2.17 -0.70 -0.39; B -1.25 2.01 -0.16; B -0.14 0.70 -2.43; B -0.10 2.13 -1.43; B -1.34 -0.42 -2.17; Ti -2.46 -0.79 -0.29; B -1.37 -1.60 1.58; B 1.42 -2.24 0.04; B -1.67 1.45 1.47; B 1.33 1.08 2.09; B 0.20 -2.45 1.33; Ti 0.69 -1.43 -2.31; Ti 0.53 2.75 0.82; Ti 1.87 -1.02 2.05; Ti -0.45 0.36 3.00; Ti 2.08 1.21 -1.93; B -2.38 -0.19 2.07; B -2.81 1.56 0.01; B -0.19 -1.78 2.82; Ti -0.76 -3.36 -0.39; B -1.48 -2.12 -2.38; B 3.50 0.35 0.05"}, "host_atoms_displaced_over_1_Å_at_the_start": {"B": 2}, "rise_in_the_cell's_pressure_on_insertion_GPa": 2.3, "estimated_change_at_a_relaxed_volume_eV": {"solution_energy": -0.09, "barrier": -0.36}, "at_the_top": {"neighbours": {"B": {"count": 5, "shortest_Å": 2.04, "mean_Å": 2.27}, "Ti": {"count": 6, "shortest_Å": 2.5, "mean_Å": 2.81}}, "charge_e": 1.55, "volume_Å³": 5.0, "moment_μB": 0.0, "atoms_near": "B -1.00 -1.75 0.30; B 0.35 1.61 1.34; B 1.81 1.06 0.86; B 0.33 -1.98 1.18; Ti 0.49 1.96 -1.48; Ti -1.21 -1.01 -1.96; B -1.85 -1.03 1.49; Ti 0.17 -0.41 2.67; B -1.79 1.19 -1.77; B 0.53 0.04 -2.87; Ti 2.36 -0.36 -1.77; Ti 2.41 -1.37 1.21; Ti 0.56 -3.02 -0.75; B 1.22 2.90 0.56; B -1.72 2.63 -0.79; B -0.31 1.73 2.84; B -0.78 0.97 -3.20; B -3.10 0.15 -1.69; B 0.70 -1.74 -3.00"}, "moving_most_across_the_top": "the guest", "at_the_end": {"neighbours": {"B": {"count": 5, "shortest_Å": 2.07, "mean_Å": 2.3}, "Ti": {"count": 6, "shortest_Å": 2.53, "mean_Å": 2.68}}, "charge_e": 1.52, "volume_Å³": 4.9, "moment_μB": 0.0}, "jump_Å": 2.58, "neighbours_left_behind": 9, "other_atoms_that_moved_over_1_Å": ["B 2.1", "B 1.2"], "band": [[0.0, 0.0], [0.3, 0.18], [0.4, 0.19], [0.3, 0.65], [0.4, 1.46], [0.4, 2.13], [0.5, 2.21], [0.4, 2.1], [0.9, 3.24], [1.9, 4.13], [2.6, 3.97]], "other_bands'_tops_eV": ["4.43 (unfinished)", "5.20 (unfinished)", "5.44 (unfinished)", "5.77 (unfinished)"], "moved_with_spin": false, "rise_in_the_cell's_pressure_from_start_to_top_GPa": 2.88}}], "run_times": ["a search for paths on the learned potential PET-MAD-S 1.6 (121 atoms): 5,106 s on 16 vCPUs (AMD EPYC).", "r²SCAN relaxations and elastic bands in our DFT code, for a guest in a void, 14 runs (121 atoms): 10 to 64 s each on one H100.", "searches for saddles and their ends with a learned potential, and not DFT, 7 runs (121 atoms): 23 to 199 s each on one shared H100.", "a search for paths on the learned potential PET-MAD-S 1.6, 2 runs (121 atoms): 750 to 2,007 s each on 4 vCPUs (AMD EPYC).", "searches for lower electronic states, and single points in r²SCAN, PBEsol and RPBE, in our DFT code, 9 runs (120 to 121 atoms): 23 to 100 s each on one H100.", "r²SCAN relaxation of an element's crystal in our DFT code (2 atoms): 7 s on 8 vCPUs (AMD EPYC).", "PBEsol relaxation of an element's crystal in our DFT code (2 atoms): 6 s on 8 vCPUs (AMD EPYC).", "RPBE relaxation of an element's crystal in our DFT code (2 atoms): 7 s on 8 vCPUs (AMD EPYC).", "searches for lower electronic states, and single points in r²SCAN, PBEsol and RPBE, in our DFT code, 2 runs (120 atoms): 23 to 28 s each on one H200."]}